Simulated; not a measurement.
{"formula": "VSi2", "space_group": "P6_422", "property": "pair of antisites", "of": {"defect": "Si and V on each other's sites", "charge": 0}, "method": {"name": "r²SCAN supercell, relaxed in a fixed cell", "program": "dft", "known_error": "It wasn't checked against measurement; in seven tests a larger cell changed it by up to 0.34 eV, and may change it by more where the two atoms aren't neighbours or leave their sites."}, "notes": ["Two nearby atoms of unlike elements, from among Si and V, were exchanged in a ferromagnetic supercell of 72 atoms that repeats every 10.1 Å, and all atoms were relaxed in the fixed cell."], "caution": "The crystal's structure or ground state is in some doubt; see the notes after the results.", "structure": {"cell": {"a": 4.53, "c": 6.325}, "sites": [["V", "3c", 0.5, 0, 0], ["Si", "6i", 0.1626, 0.3252, 0]], "relaxed_in": "r²SCAN", "starting_structure": "a measured one from the Crystallography Open Database"}, "values": {"energy_to_exchange_two_nearby_atoms_eV": 4.19}, "ground_state": {"method": "r²SCAN", "program": "dft", "energy_above_hull_meV_per_atom": 0, "magnetic_order": "ferromagnetic", "kind_of_order_is_decided_in_this_method": false}, "notes_on_the_results": {"notes": ["The cheapest pair is Si–V (2.65 Å), whose exchange takes 4.19 eV.", "The mean distance to the atoms that were nearest to each site goes from 2.56 to 2.65 Å with V on Si's site (4 V and 6 Si, which end at 2.43 to 3.01 Å) and from 2.57 to 2.61 Å with Si on V's site (1 V and 9 Si, which end at 2.44 to 2.98 Å). The distances that shorten by 0.4 Å or more, to under 3.6 Å, are 2 Si–V from 3.13 to 2.66 Å. One V atom moves by 0.7 Å.", "A learned potential (PET-OMat) gave DFT its first guesses, and found no other low minimum by pushing the atoms around this pair, leaving aside any in which it goes back. Also relaxed: Si–V (2.49 Å), 0.40 eV higher; Si–V (2.60 Å), 0.48 eV higher.", "The remaining notes are on the crystal's structure and ground state.", "The magnetic order is undecided, since the lowest states are too close to rank with confidence. DFT often gives a metal weak moments that the real one lacks, so this one's may not be real."]}, "run_times": {"this_property": ["The learned potential PET-OMat, relaxations of a supercell with an antisite pair (72 atoms, 3 defect positions): 31 s on 16 vCPUs (Intel Xeon).", "r²SCAN relaxation in a fixed cell, 8 runs (72 atoms, 3×3×3 k-mesh, spin-polarised): from 12 min (4 steps) to 47 min (8 steps) on 16 vCPUs, summing to 3.4 h.", "r²SCAN single point, 15 runs: from 3.9 min (9 atoms, 1,536 k-points, spin-polarised) to 17 min (72 atoms, 3×3×3 k-mesh, spin-polarised) on 16 vCPUs, summing to 2.4 h.", "r²SCAN single point, 2 runs (9 atoms, 216 k-points, spin-polarised): 86 s to 2.4 min each on 4 vCPUs (AMD EPYC).", "Together these used 92 vCPU-hours.", "Its runs, timed or not, include those on the perfect crystal."]}}